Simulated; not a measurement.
{"formula": "CrRh5P", "space_group": "P4/mmm", "property": "relaxed structure and formation energy", "method": {"name": "r²SCAN", "program": "dft", "known_error": "On magnetic metals in our tests, it missed measured formation enthalpies by 0.08 eV per atom and volumes by 2% on average. Its competing phases and elements may have used any of our builds. Put on one zero, their energies agreed within 0.13 meV per atom in nine of ten, but about one magnetic run in fifty ended in another state."}, "notes": ["A learned potential took the relaxation's first steps, and DFT finished it. No distortion of lower symmetry was looked for, except any that an order of spins or orbitals brings, so the crystal may be unstable against one.", "The hull is built from a list of measured and predicted phases of these elements, in the same method. Most of those were relaxed by a learned potential and then loosely by DFT, which in a few left the potential's cell as it was.", "In our tests the cohesive energies of 22 transition metals missed by 0.4 eV per atom on average, and a compound carries its elements' errors in proportion.", "The states at the Fermi level are averaged over about 0.1 eV.", "A label such as Rh1 counts that element's sites, in the structure's order.", "Our list of phases has no other structure of this formula, so none was compared.", "r²SCAN puts the magnetic metals Cr, Fe and Co too low in energy beside many of their compounds, so one that has been made can seem unstable, most of all where that element is among its competing phases. In our tests, the formation energies of CoSb, Co₂P, Zr₂Co, HfCo₂, FeGe, FeSi and Cr₃Si lay about 0.1 to 0.2 eV per atom above measured ones, but those of Pt's alloys with Cr or Fe (CrPt₃, FePt, FePt₃ and Fe₃Pt) lay about as far below.", "r²SCAN can give a metal moments that are too large, or that the real one lacks, and can choose the wrong order."], "caution": "Some of these results are doubtful; see the notes after them.", "structure": {"cell": {"a": 3.836, "c": 6.538}, "sites": [["Cr", "1a", 0, 0, 0], ["Rh", "1c", 0.5, 0.5, 0], ["Rh", "4i", 0, 0.5, 0.287], ["P", "1d", 0.5, 0.5, 0.5]], "relaxed_in": "r²SCAN", "before_relaxation": {"source": "a calculated one from the Open Quantum Materials Database", "space_group": "P4/mmm", "cell": {"a": 3.859, "c": 6.573}, "sites": [["Cr", "1a", 0, 0, 0], ["Rh", "1c", 0.5, 0.5, 0], ["Rh", "4i", 0, 0.5, 0.2849], ["P", "1d", 0.5, 0.5, 0.5]]}}, "values": {"formation_energy_eV_per_atom": -0.372, "energy_above_hull_meV_per_atom": 78, "cohesive_energy_eV_per_atom": 5.24, "band_gap_eV": 0.0, "states_at_fermi_level_per_eV_per_atom": 0.79, "unenhanced_sommerfeld_coefficient_mJ_per_K2_per_mol_of_atoms": 1.86, "density_g_per_cm3": 10.31, "volume_Å3_per_atom": 13.74, "magnetic_order": "antiferromagnetic", "kind_of_order_is_decided_in_this_method": false, "net_moment_μB_per_formula_unit": 0.0, "dimensions_of_bonding": 3, "is_polar": false, "nearest_neighbours_Å": {"Rh–P": 2.37, "Cr–Rh": 2.68, "Rh–Rh": 2.68}, "neighbours": {"Cr": "12 Rh (8 at 2.68 and 4 at 2.71 Å) [cuboctahedron]", "Rh1": "8 Rh at 2.68 Å and 4 Cr at 2.71 Å [cuboctahedron]", "Rh2": "2 P at 2.37 Å (108° apart), 2 Cr at 2.68 Å and 7 Rh (2 at 2.68, 4 at 2.71 and 1 at 2.79 Å)", "P": "8 Rh at 2.37 Å [PRh₈ cube]"}, "shortest_distances_of_other_pairs_Å": {"Cr–Cr": 3.84}, "lowest_mixture_of_other_formulas": [{"formula": "CrRh3", "space_group": "Pm-3m", "share_of_atoms": 0.571, "formation_energy_eV_per_atom": -0.155, "structure_is_from": "the Materials Project"}, {"formula": "Rh2P", "space_group": "Fm-3m", "share_of_atoms": 0.429, "formation_energy_eV_per_atom": -0.844, "structure_is_from": "the Materials Project"}], "energy_above_that_mixture_meV_per_atom": 78}, "notes_on_the_results": {"notes": ["The formation energy is relative to antiferromagnetic bcc Cr, fcc Rh and black P (measured enthalpies usually start from red P or else from white P, which lies higher).", "The magnetic order is undecided, since the lowest states are too close to rank with confidence."]}, "run_times": {"relaxation_and_ground_state": ["The learned potential PET-OMat, first guess at the structure, which DFT may not use (7 atoms): 12 s on 4 vCPUs (Intel Xeon).", "r²SCAN single point, 10 runs: from 8 s (7 atoms, 100 k-points, spin-polarised) to 54 s (14 atoms, 250 k-points, spin-polarised, light settings) on 4 vCPUs (Intel Xeon), summing to 5.5 min.", "r²SCAN single point, 4 runs (spin-polarised): from 16 s (14 atoms, 256 k-points, light settings) to 32 s (28 atoms, 128 k-points, light settings) on 16 vCPUs (Intel Xeon), summing to 98 s.", "r²SCAN relaxation, 3 runs (spin-polarised): from 18 s (7 atoms, 968 k-points, 4 steps) to 26 s (7 atoms, 384 k-points, 5 steps) on 16 vCPUs (Intel Xeon), summing to 65 s.", "r²SCAN single point with band energies (14 atoms, 512 k-points, bands at 128 k-points, spin-polarised): 28 s on 16 vCPUs (Intel Xeon).", "Together these used 74 vCPU-minutes."]}}